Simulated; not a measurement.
{"conductor": "Cu (fcc)", "boundary": "Σ11 (332)[1-10] symmetric tilt boundary", "disorientation_deg": 50.5, "guest": "Cl", "series": ["The resistance that guests add to the Σ11 (332)[1-10] symmetric tilt boundary of Cu (fcc)", "The resistance that Cl adds to conductors' grain boundaries"], "method": "Landauer transmission at zero bias between two semi-infinite perfect crystals, from plane-wave PAW DFT in our DFT code, in r²SCAN, PBEsol and LAK (the meta-GGA of Lebeda, Aschebrock and Kümmel), all on one structure. The junction's potential comes from a slab of 142 atoms, with about 15 Å or more of each crystal, k-points that span 38 Å or more, a Gaussian smearing of 0.1 eV and no search for lower electronic states. Each crystal's potential comes from a bulk run of its own. The plane waves fade out smoothly around 450 eV in r²SCAN, 390 eV in PBEsol and 570 eV in LAK. The conductance per area, G, is averaged over the electrons' energies at 300 K, with the atoms at rest, and is summed over 595 inequivalent k-points in r²SCAN, which the program refined. With G₁ and G₂ the perfect crystals' ballistic conductances, the specific resistance is 1/G − (1/G₁ + 1/G₂)/2, a formula that takes the arriving electrons' directions to be randomised. 1 fΩ m² is 10⁻¹⁵ Ω m². Those sizes and methods are of the cell with 3.34 guests per nm². The clean boundary has the same cutoffs, in its own repeat.", "structure_found_by": "The clean boundary is flat, ordered and at 0 K. 1,352 trials on interatomic potentials, ranked by the learned potential PET-MAD, proposed its forms. r²SCAN relaxed the best in a periodic bicrystal, whose boundaries are about 12 Å apart, and this is the lowest that ended soundly, or the simplest that ties with it. It was then set between two perfect crystals at r²SCAN's lattice, which were held at the offset of that bicrystal's grains, and r²SCAN relaxed the 25 Å between them again, in a slab with about 7 Å or more of each. At 0.83 guests per nm², a learned potential proposed the guest's sites, r²SCAN relaxed 8 of them, and the lowest sound one was taken. Each denser cell starts from that site in a smaller repeat, with no new search, so it needn't be the lowest form at its coverage, and whether it would form wasn't calculated. Every cell was relaxed as a bicrystal with guests at one of its two boundaries, whose grains could part and slide, and then between perfect crystals as the clean one was. The guests are an ordered array, and not a random one. The dilute guest had no moment over 0.1 μB, so no cell has spin.", "tests": "On 15 ordered grain boundaries in 11 conductors, 25 Å of each crystal in the slab changed the resistance by at most 0.5%. Relaxing a region about 10 Å thicker around each of those boundaries changed its resistance by at most 2%. As a second code, SIESTA with TBtrans repeated 200 of our smaller ordered boundaries in PBEsol, on the same structures and by the same formula. Of those, 95 had a guest, and 183 were drawn at random. It gave no result on 2 more. Our DFT code's whole resistance differed from SIESTA's by a median 1.3%, and by at most 20%. In seven null tests, in which the guest was the host's own atom in a shaken supercell, the resistance came within 1.5% of the clean boundary's, and our margin for a real change is twice that. Without the refined run, what the guests add in the main method moved by a median 0.2% of the clean boundary's resistance, and by at most 3%, in 51 cells of 19 cases. A null test at copper's coherent twin was then 3.6% off, so without that run the margin is 7% at a boundary that reflects under a tenth.", "lab_check": "We found no usable measurement of what a known amount of an impurity adds to a boundary's resistance. On elemental metals' clean boundaries this method missed its lab check, as in earlier studies, since real polycrystals resisted up to several times as much.", "the_dilute_site": {"about": "In r²SCAN, PBEsol and RPBE, on r²SCAN's structures, scaled to each method's lattice, at a fixed length and at 0 K. A negative energy favours the boundary over the guest's lowest site in the bulk. In 20 tests, twice the area moved such an energy by about 0.04 eV on average (3 to 6% of the mean size), and by 0.2 eV at most. The lab check above isn't of these energies.", "sort": "in place of Cu", "distance_from_the_boundary's_plane_A": 1.05, "segregation_energy_eV": {"r²SCAN": -0.96, "PBEsol": -0.84, "RPBE": -0.82}}, "by_coverage": [{"guests_per_nm2": 0.83, "guests'_spacing_along_their_rows_and_between_those_A": [10.1, 11.9], "doubts": ["Some of these results are doubtful; see the notes after them."], "results": {"r²SCAN": {"specific_resistance_fOhm_m2": 0.273, "conductance_per_fOhm_m2": 0.8586, "perfect_crystal's_ballistic_conductance_per_fOhm_m2": 1.12, "percent_of_channels_reflected": 23.5, "program's_estimate_of_the_k_sum's_error_in_the_conductance_percent": 0.3}, "PBEsol": {"specific_resistance_fOhm_m2": 0.27, "conductance_per_fOhm_m2": 0.861, "perfect_crystal's_ballistic_conductance_per_fOhm_m2": 1.12, "percent_of_channels_reflected": 23.3, "program's_estimate_of_the_k_sum's_error_in_the_conductance_percent": 0.3}, "LAK": {"specific_resistance_fOhm_m2": 0.279, "conductance_per_fOhm_m2": 0.8536, "perfect_crystal's_ballistic_conductance_per_fOhm_m2": 1.12, "percent_of_channels_reflected": 23.8, "program's_estimate_of_the_k_sum's_error_in_the_conductance_percent": 0.4}}, "clean_boundary's_specific_resistance_fOhm_m2": {"r²SCAN": 0.183, "PBEsol": 0.182, "LAK": 0.187}, "added_resistance_fOhm_m2": {"r²SCAN": 0.091, "PBEsol": 0.088, "LAK": 0.092}, "added_as_percent_of_the_clean": {"r²SCAN": 50, "PBEsol": 49, "LAK": 49}, "agreement": "All 3 methods with a value have it raise the resistance, by 49% to 50%.", "in_r²SCAN": {"guest's_neighbours_within_1.25_times_its_shortest_bonds_A": {"Cu": [2.47, 2.47, 2.53, 2.53, 2.55, 2.68, 2.68, 2.85, 3.01, 3.01]}, "widening_over_the_clean_boundary_A": 0.06, "grains'_slide_from_the_start_A": 0.04, "largest_change_in_a_distance_under_3.5_A_from_the_start_A": 0.05, "guest's_Bader_charge_e": -0.6}, "notes_on_the_results": {"doubts": ["In r²SCAN and PBEsol and LAK this cell or the clean one lacks the second, refined self-consistent run, so their difference is less sure."]}}, {"guests_per_nm2": 3.34, "guests'_spacing_along_their_rows_and_between_those_A": [2.5, 11.8], "doubts": ["Some of these results are doubtful; see the notes after them."], "results": {"r²SCAN": {"specific_resistance_fOhm_m2": 0.515, "conductance_per_fOhm_m2": 0.7113, "perfect_crystal's_ballistic_conductance_per_fOhm_m2": 1.12, "percent_of_channels_reflected": 36.6, "program's_estimate_of_the_k_sum's_error_in_the_conductance_percent": 0.4}, "PBEsol": {"specific_resistance_fOhm_m2": 0.494, "conductance_per_fOhm_m2": 0.7222, "perfect_crystal's_ballistic_conductance_per_fOhm_m2": 1.12, "percent_of_channels_reflected": 35.7, "program's_estimate_of_the_k_sum's_error_in_the_conductance_percent": 0.4}, "LAK": {"specific_resistance_fOhm_m2": 0.532, "conductance_per_fOhm_m2": 0.7024, "perfect_crystal's_ballistic_conductance_per_fOhm_m2": 1.12, "percent_of_channels_reflected": 37.3, "program's_estimate_of_the_k_sum's_error_in_the_conductance_percent": 0.4}}, "clean_boundary's_specific_resistance_fOhm_m2": {"r²SCAN": 0.183, "PBEsol": 0.182, "LAK": 0.187}, "added_resistance_fOhm_m2": {"r²SCAN": 0.333, "PBEsol": 0.312, "LAK": 0.345}, "added_as_percent_of_the_clean": {"r²SCAN": 182, "PBEsol": 172, "LAK": 185}, "agreement": "All 3 methods with a value have it raise the resistance, by 172% to 185%.", "in_r²SCAN": {"guest's_neighbours_within_1.25_times_its_shortest_bonds_A": {"Cu": [2.38, 2.38, 2.39, 2.69], "Cl": [2.53, 2.53]}, "widening_over_the_clean_boundary_A": 0.2, "grains'_slide_from_the_start_A": 0.1, "largest_change_in_a_distance_under_3.5_A_from_the_start_A": 1.21, "guest's_Bader_charge_e": -0.47}, "notes_on_the_results": {"doubts": ["From its start at the searched site the grains slid by 0.1 Å, and neighbours' distances changed by up to 1.2 Å. So the boundary has changed its form, and the added resistance includes that.", "In r²SCAN and PBEsol and LAK this cell or the clean one lacks the second, refined self-consistent run, so their difference is less sure."]}}], "the_boundary": {"about": "In r²SCAN, for the clean boundary in the periodic bicrystal. A bond joins atoms within 3.05 Å. An atom is disturbed if its neighbours lie, as a root mean square, over a tenth of the shortest bond from their places in either grain.", "lattice_constants_A": [3.576, 3.576, 3.576], "energy_J_m2": 0.771, "excess_volume_A3_per_A2": 0.24, "repeat's_area_A2": 30.0, "the_boundary's_plane_is": "a glide plane", "disturbed_atoms_per_nm2": 40.0, "net_bonds_missing_per_nm2": 13.3, "shortest_distances_A": {"bicrystal": {"Cu–Cu": 2.35}, "bulk": {"Cu–Cu": 2.53}}}, "structure_at_3.34_guests_per_nm2": {"guest's_place_among_the_atoms_between_counted_from_0": 28, "repeat_in_the_plane_A": [[2.5284, 0.0, 0.0], [0.0, 11.8591, 0.0]], "lower_crystal": {"fills_the_heights_below_A": -0.269, "vectors_A": [[-2.5284, 0.0, 0.0], [0.0, -11.8591, 0.0], [1.2642, 2.1562, 0.3812]], "atoms_A": [["Cu", -0.02, 8.856, 6.021]]}, "atoms_between_A": [["Cu", 2.509, 9.934, -0.082], ["Cu", 1.245, 0.228, 0.3], ["Cu", 2.509, 2.381, 0.686], ["Cu", 1.244, 4.537, 1.061], ["Cu", 2.509, 6.697, 1.447], ["Cu", 1.244, 8.857, 1.821], ["Cu", 2.509, 11.012, 2.209], ["Cu", 1.244, 1.301, 2.598], ["Cu", 2.508, 3.457, 2.973], ["Cu", 1.244, 5.61, 3.343], ["Cu", 2.509, 7.78, 3.725], ["Cu", 1.244, 9.938, 4.109], ["Cu", 2.508, 0.223, 4.511], ["Cu", 1.244, 2.376, 4.88], ["Cu", 2.508, 4.523, 5.261], ["Cu", 1.244, 6.68, 5.601], ["Cu", 2.508, 8.866, 6.005], ["Cu", 1.244, 11.013, 6.421], ["Cu", 2.508, 1.312, 6.797], ["Cu", 1.244, 3.442, 7.18], ["Cu", 2.508, 5.594, 7.526], ["Cu", 1.244, 7.766, 7.834], ["Cu", 2.508, 9.937, 8.309], ["Cu", 1.244, 0.252, 8.701], ["Cu", 2.508, 2.403, 9.116], ["Cu", 1.244, 4.511, 9.479], ["Cu", 2.508, 6.668, 9.726], ["Cu", 2.508, 11.203, 10.64], ["Cl", 2.508, 8.815, 10.751], ["Cu", 1.244, 1.45, 11.068], ["Cu", 2.508, 3.502, 11.562], ["Cu", 1.244, 5.648, 11.628], ["Cu", 1.244, 11.603, 12.757], ["Cu", 2.508, 9.406, 13.057], ["Cu", 1.244, 7.224, 13.46], ["Cu", 2.508, 5.012, 13.666], ["Cu", 1.244, 2.787, 13.73], ["Cu", 2.508, 0.789, 14.567], ["Cu", 1.244, 10.451, 14.943], ["Cu", 2.508, 8.283, 15.304], ["Cu", 1.244, 6.053, 15.634], ["Cu", 2.508, 3.855, 15.855], ["Cu", 1.244, 1.792, 16.41], ["Cu", 2.508, 11.492, 16.832], ["Cu", 1.244, 9.325, 17.205], ["Cu", 2.508, 7.146, 17.53], ["Cu", 1.244, 4.956, 17.849], ["Cu", 2.508, 2.845, 18.281], ["Cu", 1.244, 0.699, 18.709], ["Cu", 2.508, 10.39, 19.096], ["Cu", 1.244, 8.217, 19.451], ["Cu", 2.509, 6.048, 19.784], ["Cu", 1.244, 3.907, 20.189], ["Cu", 2.509, 1.764, 20.598], ["Cu", 1.244, 11.461, 20.986], ["Cu", 2.509, 9.291, 21.358], ["Cu", 1.244, 7.125, 21.716], ["Cu", 2.509, 4.978, 22.095], ["Cu", 1.244, 2.829, 22.498], ["Cu", 2.509, 0.67, 22.88], ["Cu", 1.244, 10.365, 23.26], ["Cu", 2.509, 8.202, 23.633], ["Cu", 1.245, 6.048, 24.012], ["Cu", 2.509, 3.896, 24.399]], "upper_crystal": {"fills_the_heights_above_A": 24.588, "vectors_A": [[2.5284, 0.0, 0.0], [0.0, 11.8591, 0.0], [-1.2642, -2.1562, 0.3812]], "atoms_A": [["Cu", -0.02, 2.813, 18.299]]}}, "run_times": ["r²SCAN relaxation between two leads, in our DFT code (100 atoms): 18 s on one H200.", "r²SCAN relaxation of a bicrystal and its third vector, in our DFT code (248 atoms): 20 s on one H100.", "r²SCAN relaxation of a bicrystal and its third vector, in our DFT code (248 atoms): 211 s on 32 vCPUs (Intel Xeon).", "r²SCAN relaxation between two leads, in our DFT code, 2 runs (100 to 400 atoms): 17 to 54 s each on one H100.", "r²SCAN transmission in our DFT code, 2 runs (142 to 568 atoms): 113 to 1,477 s each on one H100.", "PBEsol transmission in our DFT code, 2 runs (142 to 568 atoms): 103 to 1,145 s each on one H100.", "LAK transmission in our DFT code, 2 runs (142 to 568 atoms): 139 to 4,338 s each on one H100.", "r²SCAN transmission in our DFT code (142 atoms): 569 s on 32 vCPUs (AMD EPYC).", "PBEsol transmission in our DFT code (142 atoms): 1,094 s on 32 vCPUs (AMD EPYC 9755).", "LAK transmission in our DFT code (142 atoms): 1,920 s on 32 vCPUs (Intel Xeon).", "r²SCAN relaxation of a bicrystal and its third vector, in our DFT code, 2 runs (62 atoms): 63 to 256 s each on 16 vCPUs (Intel Xeon, Intel Xeon Platinum 8375C)."]}